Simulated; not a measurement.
{"formula": "Sc5Mg3", "space_group": "P4/mmm", "property": "altermagnetism and spin splitting", "method": {"name": "r²SCAN", "program": "dft", "known_error": "Its classing of a given order agreed with a second analysis for all 137 antiferromagnets in our tests, so it is as sure as the calculated order and structure."}, "notes": ["These values belong to the calculated collinear order, which may well not be the real one, and another order would have others.", "The remaining notes are on the crystal's structure and ground state.", "r²SCAN can give a metal moments that are too large, or that the real one lacks, and can choose the wrong order."], "caution": "The crystal's structure or ground state is in some doubt; see the notes after the results.", "structure": {"cell": {"a": 3.296, "c": 17.644}, "sites": [["Sc", "1a", 0, 0, 0], ["Sc", "2g", 0, 0, 0.2494], ["Sc", "2h", 0.5, 0.5, 0.3744], ["Mg", "1b", 0, 0, 0.5], ["Mg", "2h", 0.5, 0.5, 0.1231]], "relaxed_in": "r²SCAN", "starting_structure": "a calculated one from the Alexandria database"}, "values": {"is_altermagnet": false, "largest_spin_moment_within_a_sphere_μB": 0.41}, "ground_state": {"method": "r²SCAN", "program": "dft", "energy_above_hull_meV_per_atom": 5, "magnetic_order": "antiferromagnetic", "kind_of_order_is_decided_in_this_method": false}, "notes_on_the_results": {"notes": ["In the calculated order, spins are parallel out to 8.69 Å, and opposed in all of the Sc2–Sc2 pairs at 8.80 Å and in none at 8.85 Å. An element's sites are numbered as they come in the structure. The real crystal's pattern can be another.", "It isn't an altermagnet, since a translation takes one spin's atoms to the other's, which makes the two spins' bands the same at every k-point. None of the orders that were searched is one.", "The remaining notes are on the crystal's structure and ground state.", "The magnetic order is undecided, since the lowest states are too close to rank with confidence."]}}